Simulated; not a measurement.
{"formula": "Lu5Si3C", "space_group": "P6_3/mcm", "property": "orbital make-up of the electronic states", "method": {"name": "r²SCAN, with Löwdin's projections of the states", "program": "our DFT code", "known_error": "In our tests on 61 crystals, our DFT code and VASP agreed within 0.05 eV on a centre and 1 point on a share nine times in ten, but another choice of orbitals often changes a share by 10 to 60% of itself, and typically moves a centre by 0.1 eV, or by 0.3 for an early metal's d and 0.7 for a metal's p."}, "notes": ["Our DFT code projects the states on free atoms' orbitals, made orthogonal by Löwdin's method, and our own script averages over energy, so counts and shares are approximate.", "A shell's centre is the mean energy of the middle 80% of its filled states, over all its element's atoms, and its marks are the means around their 10% and 90% points. Its count includes its share of the bonds, so a formally empty shell has one too.", "Energies are from the Fermi level, and states are counted down to −12 eV, or −17 for Lu 5d, Si 3p and C 2p. A shell may have gaps between its marks, so its centre is a mean and needn't be a level. Weight in a distant band can pull a mark far out, and the centre too.", "Densities of states are of both spins, and are converged to about 5%, except beside narrow peaks and in dips. Those at the Fermi level are averaged over about 0.1 eV, so beside a steep edge they take in its tail.", "The rest of the states lies in shells that aren't named, such as most elements' outer s, or in no orbital, as between the atoms. Most metals' empty p shells aren't projected on, so their neighbours' counts and shares take in part of that weight.", "The d shell of Lu is wide enough to take in part of the neighbours' states, so its weight in the filled states and at the Fermi level can be too high.", "r²SCAN puts Lu's filled 4f levels too high, so their centre is too shallow.", "These states are calculated without spin–orbit coupling, which would split Lu 4f."], "structure": {"cell": {"a": 8.191, "c": 6.208}, "sites": [["Lu", "4d", "1/3", "2/3", 0], ["Lu", "6g", 0.2225, 0, 0.25], ["Si", "6g", 0.5906, 0, 0.25], ["C", "2b", 0, 0, 0]], "relaxed_in": "r²SCAN", "starting_structure": "a calculated one from the Materials Project"}, "values": {"filled_shells": {"Lu 5d": {"electrons_per_atom": 2.1, "centre_eV": null, "lower_mark_eV": null, "upper_mark_eV": -0.4}, "Lu 4f": {"electrons_per_atom": 14.0, "centre_eV": -4.46, "lower_mark_eV": -4.8, "upper_mark_eV": -4.2}, "Si 3p": {"electrons_per_atom": 3.1, "centre_eV": -2.11, "lower_mark_eV": -4.1, "upper_mark_eV": -0.6}, "C 2p": {"electrons_per_atom": 3.3, "centre_eV": -2.02, "lower_mark_eV": -4.0, "upper_mark_eV": -0.6}}, "states_at_the_fermi_level_per_eV_per_atom": 0.59, "mean_states_per_eV_per_atom_in_ranges_from_the_fermi_level": {"−1.5 to 0 eV": 0.58, "−0.3 to 0 eV": 0.57, "0 to 0.3 eV": 0.4, "0 to 1.5 eV": 0.43}, "shares_at_the_fermi_level_percent": {"Lu 5d": 56, "Si 3p": 27, "C 2p": 11, "Lu 4f": 1, "the rest": 4}, "states_at_the_fermi_level_per_eV_per_atom_of_its_element": {"Lu 5d": 0.6, "Lu 4f": 0.009, "Si 3p": 0.48, "C 2p": 0.61}}, "ground_state": {"method": "r²SCAN", "program": "our DFT code", "energy_above_hull_meV_per_atom": 29, "magnetic_order": "none"}, "notes_on_the_results": {"notes": ["Part of Lu 5d lies far down, among the s bands, which pull its lower mark down to −7.8 eV, and can pull its centre too, which comes out at −2.67 eV, so neither is given as a value.", "Within 1.5 eV of the Fermi level the density of states, per eV and atom and averaged over about 0.1 eV, is highest (0.92) at −1.45 eV. It stays above half of that from −2.63 to −1.07 eV, which reaches beyond those 1.5 eV. Within 1.5 eV of the Fermi level it is lowest (0.25) at +0.25 eV."]}, "run_times": {"this_property": ["Our DFT code, r²SCAN single point with density of states (18 atoms, 150 k-points, 1,100-point k-mesh for the density of states): 45 s on 16 vCPUs (AMD EPYC)."]}}